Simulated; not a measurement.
{"formula": "Ga7AlO12", "space_group": "P-1", "property": "vacancy", "of": {"defect": "O vacancy", "site": ["O", "2i", 0.1235, 0.8831, 0.618], "charge": 0}, "method": {"name": "r²SCAN supercell, relaxed in a fixed cell", "program": "dft", "known_error": "In 25 pure metals the vacancy's energy was 0.3 eV from the measured one on average and up to 1.1 eV off, and O's in twelve oxides 0.8 eV and up to 1.9; no alloy or metallic compound was checked, and of magnetic compounds only two oxides, whose O vacancies were 0.3 and 0.9 eV too high."}, "notes": ["It is in a supercell of 120 atoms that repeats every 9.7 Å.", "In the compound the chemical potential of O is at most its element's, and wherever it is lower, the vacancy costs less by as much.", "Only the neutral defect was calculated, though in a crystal with a gap a charged one may cost less.", "An element's sites are numbered in the order in which the structure lists them.", "The remaining notes are on the crystal's structure and ground state.", "The gap in r²SCAN is typically 20 to 30% too narrow, by our tests."], "structure": {"cell": {"a": 7.48, "b": 7.593, "c": 8.363, "alpha": 72.73, "beta": 75.3, "gamma": 67.4}, "sites": [["Ga", "2i", 0.0273, 0.291, 0.2881], ["Ga", "2i", 0.0935, 0.0899, 0.7048], ["Ga", "2i", 0.1635, 0.6586, 0.0444], ["Ga", "2i", 0.2259, 0.4576, 0.4614], ["Ga", "2i", 0.2768, 0.0415, 0.0368], ["Ga", "2i", 0.3427, 0.8434, 0.4545], ["Ga", "2i", 0.4102, 0.4113, 0.7969], ["Al", "2i", 0.4709, 0.21, 0.2102], ["O", "2i", 0.0376, 0.3103, 0.5267], ["O", "2i", 0.0516, 0.276, 0.0557], ["O", "2i", 0.1235, 0.8831, 0.618], ["O", "2i", 0.1249, 0.8677, 0.1315], ["O", "2i", 0.197, 0.4721, 0.6954], ["O", "2i", 0.2207, 0.4358, 0.2195], ["O", "2i", 0.2924, 0.0622, 0.2753], ["O", "2i", 0.3099, 0.0189, 0.8047], ["O", "2i", 0.3752, 0.6338, 0.3697], ["O", "2i", 0.3802, 0.6229, 0.878], ["O", "2i", 0.4496, 0.2231, 0.4359], ["O", "2i", 0.4619, 0.1936, 0.9779]], "relaxed_in": "r²SCAN", "starting_structure": "an ordered model of a disordered alloy, made by putting other elements into a structure from the Materials Project or the Crystallography Open Database and relaxing it with the learned potential PET-OMat"}, "values": {"formation_energy_with_its_atom_put_in_its_element_eV": 4.29, "the_same_with_no_atom_moved_eV": 5.09, "element_as": "O₂ molecules", "change_of_net_moment_muB": 0.0}, "ground_state": {"method": "r²SCAN", "program": "dft", "energy_above_hull_meV_per_atom": 2, "magnetic_order": "none"}, "notes_on_the_results": {"notes": ["Of the sites that DFT relaxed, the cheapest is O3.", "Relaxing moves the nearest atoms: 3 Ga by between 0.26 Å inwards and 0.15 Å outwards. The only distance that shortens by 0.4 Å or more, to under 3.6 Å, is Ga–Ga, from 3.00 to 2.49 Å.", "The crystal's gap in r²SCAN is 3.23 eV, and the vacancy leaves 2.0 electrons in it, about 0.7 eV above the valence band.", "A learned potential (PET-OMat) gave DFT its first guesses, and found no other low minimum by pushing the atoms around this vacancy. Also relaxed: O4, 0.02 eV higher (its largest move is Ga's 0.28 Å, its shortest new contact is Ga–Ga at 2.51 Å and its highest filled level lies about 0.7 eV above the valence band); O9, 0.05 eV higher (its largest move is Ga's 0.28 Å, its shortest new contact is Ga–Ga at 2.51 Å and its highest filled level lies about 0.7 eV above the valence band); O10, 0.15 eV higher (its largest move is Ga's 0.26 Å, its shortest new contact is Ga–Ga at 2.48 Å and its highest filled level lies about 0.7 eV above the valence band); O2, 0.61 eV higher; O5, 0.63 eV higher; O11, 0.76 eV higher; O8, 0.79 eV higher; O1, 0.85 eV higher; O6, 0.99 eV higher; O12, 1.00 eV higher. A further site was relaxed only with that potential, which puts O7 higher, though it can misrank them."]}, "run_times": {"this_property": ["The learned potential PET-OMat, relaxations of a supercell with a vacancy (119 atoms, 12 defect positions): 84 s on 16 vCPUs (Intel Xeon).", "r²SCAN relaxation in a fixed cell, 19 runs (6 k-points): from 52 s (119 atoms, 6 steps) to 98 s (119 atoms, 9 steps) on 16 vCPUs, summing to 21 min.", "r²SCAN single point, 52 runs: from 8 s (40 atoms, 18 k-points) to 2.2 min (119 atoms, 18 k-points) on 16 vCPUs, summing to 53 min.", "Together these used 20 vCPU-hours.", "Its runs, timed or not, include those on the perfect crystal, but not any shared ones behind its element's energy."]}}